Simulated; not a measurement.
{"material": "amorphous SiO₂/largely crystalline HfO₂ with an oxide layer of 50% Ge and 50% Tl", "family": "dipole layers between amorphous silica and largely crystalline hafnia", "design": {"dopant": "Tl", "codopant": "Ge", "share": 50}, "added_cations_1e14_per_cm2": {"Ge": 3.63, "Tl": 3.63}, "method": "Learned potentials made this structure. NEP89 quenched the two films, and PET-MAD relaxed them, and then, with every mass set to 25 u, melted the middle of the stack at 5000 K, held it at 3200 K for 4.5 ps, cooled it to 1400 K in 9 ps and then to 100 K, and relaxed it. r²SCAN at 500 eV (PAW, Γ point, dipole correction) then relaxed it for up to 12 steps, towards 0.12 eV/Å. Atoms tagged 0 stayed where the potentials put them, and those tagged 2 moved as one body. The undoped stacks' and crystalline oxides' values were calculated beforehand in the DFT code, with the same PAW files. A threshold shift is the vacuum step of a blank, which is the same stack with a layer of HfO₂, less this stack's.", "check_against_measurements": "This method missed its check: for six elements, differences between mean shifts were 0.32 V off, where 0.25 was allowed and predicting no change gives 0.44. That supports a large change's direction, and not its size. The other quantities are unchecked. No measured shift was compared for Ge. No measured shift was compared for Tl.", "limits": "There is no silicon channel, gate metal or fixed charge, and the layer was put at the interface by hand. The potentials have no explicit long-range electrostatics. PET-MAD's energies favour large dipoles more than r²SCAN's do, so it probably exaggerates differences between layers. The slab's free faces can set its gap. The melt's height is fixed by an assumed volume for each oxide, which the added thickness mostly repeats.", "note": "This is one small glass. Its step scatters from glass to glass by 0.6 to 1.2 V, depending on the layer, so only the mean of many is a prediction. A state's shares are as the DFT code divides it among the atoms, and another division would give other shares.", "zero_of_the_shifts": "The blank only adds HfO₂ to HfO₂, which should shift nothing, yet its vacuum step lies 0.26 ± 0.05 V from that of the stack with no layer, for an unknown cause. So the zero of these shifts is unsure by about that much, and those from the blank were mostly more negative than the measured ones.", "threshold_shift_of_all_cells_V": {"mean": -0.809, "standard_error": 0.084, "cells": 128, "mean_from_the_stack_with_no_layer": -0.544}, "r2SCAN": {"vacuum_step_hafnia_less_silica_eV": -1.197, "slab_gap_eV": 3.791, "highest_filled_state_shares": {"O": 0.95, "Si": 0.03, "Hf": 0.0, "Ge": 0.0, "Tl": 0.02}, "lowest_empty_state_shares": {"O": 0.38, "Si": 0.01, "Hf": 0.08, "Ge": 0.04, "Tl": 0.48}, "threshold_shift_V": 0.095, "largest_force_left_eV_per_angstrom": 0.11, "dopants": {"Ge": {"effective_coordination_number": 3.95, "oxygen_bond_angstrom": 1.749, "share_of_its_oxygens_on_Si": 0.14, "share_of_its_oxygens_on_Hf": 0.79}, "Tl": {"effective_coordination_number": 3.26, "oxygen_bond_angstrom": 2.616, "share_of_its_oxygens_on_Si": 0.46, "share_of_its_oxygens_on_Hf": 0.69}}, "Si_O_Si_bridges": 44, "oxygens_on_one_Si": 8, "O_O_bonds": 0}, "structure_from_the_learned_potentials": {"cell_angstrom": [10.5, 10.5, 29.0], "elements": "O Si O Si O O Si Si O Si O Si O O O O Si O O O O Si Si O O O Si O O O O O Si O O O O Si O O O O Si O O Si Si Si O O O Si O O Si O O O O O O Si Si O O O O O Si Si Si Si O O O O O Hf O Hf O Hf O O O O Hf O O O Hf O O O Hf Hf O O O O O Hf O O O Hf O O O O O Hf Hf Hf Hf Hf Hf O O Hf O O O O Hf Hf O Hf O O Hf O Hf O O O O Hf Hf Hf O O O O O O O Ge O Ge Tl O O Ge Ge Tl O O O Tl Tl O", "tags": "110001111000001110101000011001101010100010010100000011001001111111111100121211121111221212211211111221221222122112122122212212122222111122121211111111111111111111", "positions_angstrom": [[6.136, 0.972, 12.028], [7.335, 1.964, 12.56], [5.775, 4.204, 5.465], [0.482, 7.724, 6.108], [7.397, 4.171, 7.475], [2.521, 3.684, 9.871], [5.729, 10.288, 10.963], [4.524, 7.686, 11.651], [7.439, 2.424, 14.114], [7.151, 4.893, 6.028], [1.87, 5.605, 8.343], [2.647, 4.184, 8.354], [4.549, 8.046, 6.366], [10.038, 4.964, 7.34], [6.858, 2.507, 9.539], [9.619, 3.474, 10.798], [6.492, 6.489, 9.671], [0.224, 9.252, 5.564], [7.644, 7.617, 9.561], [6.677, 8.81, 7.479], [7.032, 3.435, 11.95], [1.114, 0.074, 6.016], [10.056, 5.0, 5.708], [2.691, 8.866, 8.269], [0.391, 0.531, 7.384], [2.931, 4.027, 12.548], [3.412, 3.392, 11.191], [0.072, 7.45, 7.684], [1.223, 1.496, 5.235], [10.204, 5.876, 9.85], [0.838, 1.651, 11.852], [8.544, 4.627, 5.204], [3.12, 9.349, 9.76], [0.797, 4.043, 5.228], [3.429, 1.769, 11.354], [3.434, 2.932, 5.519], [6.989, 10.08, 9.964], [5.918, 7.465, 6.997], [4.088, 4.281, 7.618], [10.306, 6.548, 5.226], [3.83, 7.043, 12.935], [8.363, 1.619, 7.57], [0.286, 5.98, 8.364], [0.572, 5.039, 12.243], [2.669, 10.062, 6.07], [6.429, 3.735, 10.495], [9.507, 0.617, 8.192], [7.537, 9.067, 8.824], [5.611, 6.534, 8.289], [2.092, 7.518, 6.056], [8.942, 9.605, 8.297], [4.738, 3.371, 6.422], [8.732, 1.34, 12.035], [9.897, 1.134, 9.674], [7.131, 2.637, 7.959], [1.788, 3.089, 7.482], [8.682, 5.86, 12.0], [5.706, 2.26, 7.192], [6.842, 6.506, 6.06], [7.118, 5.037, 9.877], [4.483, 10.265, 9.88], [9.916, 1.914, 11.068], [3.523, 7.325, 14.505], [5.592, 6.672, 11.009], [4.864, 3.897, 10.685], [3.368, 7.967, 10.567], [5.356, 9.056, 11.975], [1.997, 10.167, 10.611], [2.233, 0.781, 11.792], [9.817, 5.05, 11.218], [1.808, 2.898, 5.844], [3.081, 8.616, 6.704], [5.449, 0.754, 15.584], [1.984, 8.976, 23.792], [8.956, 0.106, 20.185], [5.484, 8.974, 23.788], [5.572, 7.82, 19.416], [0.106, 7.023, 19.544], [5.275, 5.366, 20.018], [3.735, 2.576, 23.354], [0.625, 3.2, 18.924], [3.962, 1.197, 19.705], [1.956, 0.474, 20.067], [2.303, 10.212, 16.175], [3.737, 4.046, 21.963], [7.237, 4.045, 21.972], [5.627, 3.891, 18.584], [1.993, 6.533, 23.737], [0.894, 5.331, 15.052], [0.234, 4.049, 21.976], [7.234, 2.572, 23.359], [2.007, 7.735, 14.906], [5.539, 0.022, 20.225], [8.984, 6.532, 23.744], [3.732, 7.094, 19.624], [1.925, 9.635, 18.182], [7.293, 5.135, 18.356], [8.455, 0.965, 15.946], [0.596, 8.076, 17.572], [1.988, 3.725, 23.784], [7.239, 1.32, 21.773], [1.539, 6.571, 16.561], [3.743, 6.574, 21.778], [0.227, 1.323, 21.778], [3.753, 10.435, 18.26], [5.487, 5.163, 22.26], [0.232, 9.294, 21.978], [7.238, 6.572, 21.782], [8.895, 3.743, 16.433], [3.733, 9.294, 21.972], [8.983, 3.723, 23.792], [9.183, 4.223, 18.368], [10.495, 1.312, 19.642], [3.736, 7.825, 23.365], [1.283, 3.925, 13.79], [0.234, 7.828, 23.372], [8.985, 5.164, 22.268], [0.334, 0.304, 18.026], [5.486, 1.28, 23.724], [7.235, 7.824, 23.368], [3.734, 1.319, 21.772], [1.918, 8.167, 19.828], [7.237, 9.292, 21.974], [5.486, 6.53, 23.738], [3.757, 10.41, 14.961], [0.233, 2.576, 23.362], [3.516, 3.095, 18.916], [5.486, 10.408, 22.255], [0.237, 6.575, 21.786], [8.983, 8.976, 23.796], [1.983, 10.412, 22.261], [5.482, 3.722, 23.785], [7.152, 6.7, 19.705], [8.781, 2.519, 19.365], [2.372, 4.695, 17.186], [5.681, 2.486, 19.976], [1.983, 1.284, 23.729], [8.983, 10.412, 22.262], [7.201, 1.073, 19.584], [1.988, 5.165, 22.262], [2.132, 5.426, 19.979], [8.981, 1.281, 23.735], [8.789, 7.814, 19.272], [3.141, 7.141, 17.751], [2.655, 0.165, 13.242], [6.694, 2.253, 17.773], [9.136, 5.414, 20.15], [6.804, 0.905, 16.645], [7.127, 10.262, 17.934], [8.86, 2.528, 15.206], [0.099, 7.444, 12.832], [0.124, 5.684, 18.014], [2.806, 3.048, 15.004], [2.094, 4.1, 18.816], [3.597, 4.256, 15.909], [8.502, 8.501, 16.882], [3.734, 5.897, 15.251], [4.464, 8.581, 14.902], [10.32, 2.581, 14.28], [0.25, 10.214, 14.87], [7.074, 5.546, 13.654], [5.084, 4.043, 16.683]]}, "structure_after_r2SCAN": {"cell_angstrom": [10.5, 10.5, 29.0], "elements": "O Si O Si O O Si Si O Si O Si O O O O Si O O O O Si Si O O O Si O O O O O Si O O O O Si O O O O Si O O Si Si Si O O O Si O O Si O O O O O O Si Si O O O O O Si Si Si Si O O O O O Hf O Hf O Hf O O O O Hf O O O Hf O O O Hf Hf O O O O O Hf O O O Hf O O O O O Hf Hf Hf Hf Hf Hf O O Hf O O O O Hf Hf O Hf O O Hf O Hf O O O O Hf Hf Hf O O O O O O O Ge O Ge Tl O O Ge Ge Tl O O O Tl Tl O", "tags": "110001111000001110101000011001101010100010010100000011001001111111111100121211121111221212211211111221221222122112122122212212122222111122121211111111111111111111", "positions_angstrom": [[6.133, 0.937, 12.027], [7.333, 1.922, 12.556], [5.775, 4.204, 5.465], [0.482, 7.724, 6.108], [7.397, 4.171, 7.475], [2.538, 3.675, 9.868], [5.716, 10.251, 10.977], [4.5, 7.65, 11.647], [7.45, 2.35, 14.112], [7.151, 4.893, 6.028], [1.87, 5.605, 8.343], [2.647, 4.184, 8.354], [4.549, 8.046, 6.366], [10.038, 4.964, 7.34], [6.865, 2.505, 9.536], [9.576, 3.445, 10.735], [6.5, 6.482, 9.666], [0.224, 9.252, 5.564], [7.655, 7.604, 9.539], [6.677, 8.81, 7.479], [7.04, 3.403, 11.96], [1.114, 0.074, 6.016], [10.056, 5.0, 5.708], [2.691, 8.866, 8.269], [0.391, 0.531, 7.384], [2.952, 3.996, 12.554], [3.428, 3.374, 11.189], [0.072, 7.45, 7.684], [1.223, 1.496, 5.235], [10.227, 5.859, 9.86], [0.847, 1.675, 11.839], [8.544, 4.627, 5.204], [3.108, 9.337, 9.761], [0.797, 4.043, 5.228], [3.432, 1.746, 11.349], [3.434, 2.932, 5.519], [6.978, 10.048, 9.981], [5.918, 7.465, 6.997], [4.088, 4.281, 7.618], [10.306, 6.548, 5.226], [3.799, 6.951, 12.901], [8.363, 1.619, 7.57], [0.286, 5.98, 8.364], [0.568, 4.885, 12.228], [2.669, 10.062, 6.07], [6.443, 3.726, 10.506], [9.507, 0.617, 8.192], [7.537, 9.067, 8.824], [5.611, 6.534, 8.289], [2.092, 7.518, 6.056], [8.942, 9.605, 8.297], [4.738, 3.371, 6.422], [8.734, 1.317, 12.015], [9.915, 1.102, 9.673], [7.131, 2.637, 7.959], [1.788, 3.089, 7.482], [8.717, 5.835, 12.007], [5.706, 2.26, 7.192], [6.842, 6.506, 6.06], [7.128, 5.032, 9.89], [4.481, 10.231, 9.886], [9.911, 1.902, 11.051], [3.488, 7.165, 14.483], [5.584, 6.675, 10.985], [4.879, 3.882, 10.687], [3.33, 7.957, 10.582], [5.316, 9.028, 11.993], [1.978, 10.169, 10.585], [2.226, 0.766, 11.776], [9.817, 5.0, 11.21], [1.808, 2.898, 5.844], [3.081, 8.616, 6.704], [5.432, 0.581, 15.539], [1.991, 8.711, 23.762], [8.948, -0.139, 20.156], [5.491, 8.709, 23.758], [5.588, 7.574, 19.409], [0.147, 6.776, 19.537], [5.297, 5.116, 19.999], [3.742, 2.312, 23.324], [0.646, 2.94, 18.903], [3.97, 0.971, 19.673], [1.962, 0.219, 20.022], [2.256, 10.042, 16.137], [3.744, 3.781, 21.934], [7.244, 3.78, 21.942], [5.642, 3.654, 18.54], [2.0, 6.268, 23.707], [0.896, 5.096, 15.042], [0.241, 3.784, 21.946], [7.241, 2.307, 23.329], [1.961, 7.531, 14.882], [5.536, -0.216, 20.19], [8.991, 6.267, 23.714], [3.752, 6.844, 19.607], [1.928, 9.428, 18.161], [7.312, 4.891, 18.339], [8.43, 0.757, 15.875], [0.631, 7.828, 17.592], [1.995, 3.46, 23.754], [7.245, 1.055, 21.743], [1.549, 6.33, 16.544], [3.75, 6.309, 21.748], [0.234, 1.058, 21.748], [3.754, 10.253, 18.19], [5.494, 4.898, 22.23], [0.239, 9.03, 21.949], [7.244, 6.308, 21.752], [8.91, 3.532, 16.436], [3.74, 9.029, 21.942], [8.989, 3.458, 23.762], [9.206, 3.985, 18.37], [10.489, 1.064, 19.617], [3.743, 7.56, 23.335], [1.279, 3.744, 13.754], [0.241, 7.563, 23.342], [8.991, 4.899, 22.238], [0.3, 0.042, 18.002], [5.493, 1.015, 23.694], [7.242, 7.56, 23.338], [3.74, 1.054, 21.743], [1.958, 7.932, 19.822], [7.244, 9.027, 21.944], [5.493, 6.265, 23.708], [3.721, 10.278, 14.945], [0.24, 2.311, 23.332], [3.529, 2.868, 18.88], [5.492, 10.143, 22.225], [0.244, 6.31, 21.757], [8.989, 8.711, 23.766], [1.99, 10.147, 22.231], [5.489, 3.457, 23.755], [7.166, 6.454, 19.679], [8.788, 2.264, 19.319], [2.374, 4.436, 17.12], [5.692, 2.252, 19.94], [1.99, 1.019, 23.699], [8.99, 10.147, 22.232], [7.201, 0.827, 19.549], [1.994, 4.9, 22.232], [2.137, 5.168, 19.951], [8.988, 1.016, 23.705], [8.82, 7.557, 19.276], [3.16, 6.861, 17.734], [2.619, 0.1, 13.213], [6.688, 2.031, 17.727], [9.15, 5.156, 20.13], [6.792, 0.692, 16.596], [7.112, 10.04, 17.879], [8.869, 2.34, 15.199], [0.423, 7.429, 12.517], [0.173, 5.425, 18.01], [2.837, 2.846, 14.924], [2.1, 3.865, 18.757], [3.613, 4.06, 15.843], [8.645, 8.392, 16.911], [3.713, 5.721, 15.206], [4.402, 8.438, 14.889], [10.342, 2.37, 14.293], [0.252, 10.035, 14.751], [7.179, 5.526, 13.708], [5.09, 3.865, 16.64]]}, "run_times": ["melt and quench of 2 cells with the learned potential PET-MAD, 64 runs (162 atoms): 2,270 to 5,699 s each on 4 vCPUs (AMD EPYC, Intel Xeon).", "r²SCAN relaxation, 128 runs (162 atoms): 89 to 699 s each on 16 vCPUs (AMD EPYC, Intel Xeon).", "HSE06 single point, 4 runs (162 atoms): 408 to 1,136 s each on 16 vCPUs (AMD EPYC, Intel Xeon)."]}